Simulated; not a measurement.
{"formula": "Cs2MnZrSe4", "space_group": "Fddd", "property": "relaxed structure and formation energy", "method": {"name": "r²SCAN+rVV10", "program": "dft"}, "notes": ["A learned potential took the relaxation's first steps, and DFT finished it. No distortion of lower symmetry was looked for, except any that an order of spins or orbitals brings, so the crystal may be unstable against one.", "The hull is built from a list of measured and predicted phases of these elements, in the same method. Most of those were relaxed by a learned potential and then loosely by DFT, which in a few left the potential's cell as it was.", "In our tests the cohesive energies of 22 transition metals missed by 0.4 eV per atom on average, and a compound carries its elements' errors in proportion.", "The formation energy is relative to bcc Cs, antiferromagnetic δ-Mn (lower in r²SCAN+rVV10 than its usual form), ω-Zr (lower in r²SCAN+rVV10 than its usual form) and trigonal Se.", "Our list of phases has no other structure of this formula, so none was compared.", "Its gap is called direct or indirect in the zone of the magnetic cell, which is twice as large as the crystal's primitive cell and folds its bands.", "Without a U, the gap in r²SCAN+rVV10 of a compound with moments on an open d shell can be several times too narrow.", "r²SCAN+rVV10 can choose the wrong magnetic order, or give one to a crystal that really has none."], "structure": {"origin_choice": 2, "cell": {"a": 6.279, "b": 14.298, "c": 25.559}, "sites": [["Cs", "16g", 0.125, 0.125, 0.447], ["Mn", "8a", 0.125, 0.125, 0.125], ["Zr", "8b", 0.125, 0.125, 0.625], ["Se", "32h", 0.1264, 0.2756, 0.3206]], "relaxed_in": "r²SCAN+rVV10", "before_relaxation": {"source": "a calculated one from the Alexandria database", "space_group": "Fddd", "origin_choice": 2, "cell": {"a": 6.303, "b": 14.937, "c": 26.336}, "sites": [["Cs", "16g", 0.125, 0.125, 0.4469], ["Mn", "8a", 0.125, 0.125, 0.125], ["Zr", "8b", 0.125, 0.125, 0.625], ["Se", "32h", 0.1241, 0.2789, 0.3222]]}}, "values": {"formation_energy_eV_per_atom": -1.417, "energy_above_hull_meV_per_atom": 62, "cohesive_energy_eV_per_atom": 4.14, "band_gap_eV": 1.67, "gap_is_direct": false, "least_direct_gap_eV": 2.04, "density_g_per_cm3": 4.21, "volume_Å3_per_atom": 35.85, "magnetic_order": "antiferromagnetic", "kind_of_order_is_decided_in_this_method": true, "net_moment_μB_per_formula_unit": 0.0, "dimensions_of_bonding": 3, "is_polar": false, "nearest_neighbours_Å": {"Zr–Se": 2.53, "Mn–Se": 2.54, "Cs–Se": 3.8}, "neighbours": {"Cs": "8 Se at 3.80 to 3.88 Å", "Mn": "4 Se at 2.54 Å and 2 Zr at 3.14 Å [MnSe₄ tetrahedron, angles 103 to 114°]", "Zr": "4 Se at 2.53 Å and 2 Mn at 3.14 Å [ZrSe₄ tetrahedron, angles 104 to 113°]", "Se": "1 Zr at 2.53 Å, 1 Mn at 2.54 Å (Zr–Se–Mn 77°) and 4 Cs at 3.80 to 3.88 Å"}, "lowest_mixture_of_other_formulas": [{"formula": "Cs2ZrSe3", "space_group": "Cmcm", "share_of_atoms": 0.5, "formation_energy_eV_per_atom": -1.641, "structure_is_from": "the Materials Project"}, {"formula": "Cs2Mn3Se4", "space_group": "Ibam", "share_of_atoms": 0.375, "formation_energy_eV_per_atom": -1.233, "structure_is_from": "the Materials Project"}, {"formula": "ZrSe2", "space_group": "P-3m1", "share_of_atoms": 0.125, "formation_energy_eV_per_atom": -1.57, "structure_is_from": "the Materials Project"}], "energy_above_that_mixture_meV_per_atom": 62}, "notes_on_the_results": {"notes": ["Through its 4 Se, Mn shares edges with 2 Zr. Through its 4 Se, Zr shares edges with 2 Mn. That count leaves out Cs."], "on_the_method": {"known_error": "On compounds with a large volume per atom in our tests, it missed measured formation enthalpies by 0.06 eV per atom and volumes by 1.7% on average. Its competing phases and elements may have used any of our builds. Put on one zero, their energies agreed within 0.13 meV per atom in nine of ten, but about one magnetic run in fifty ended in another state."}}, "run_times": {"relaxation_and_ground_state": ["The learned potential PET-OMat, first guess at the structure, which DFT may not use (16 atoms): 9 s on 4 vCPUs (Intel Xeon).", "r²SCAN+rVV10 single point, 4 runs (16 atoms, spin-polarised): from 28 s (24 k-points, light settings) to 41 s (20 k-points, light settings) on 4 vCPUs (Intel Xeon), summing to 2.3 min.", "r²SCAN+rVV10 single point, 3 runs (32 atoms, spin-polarised, light settings): from 14 s (10 k-points) to 41 s (12 k-points) on 16 vCPUs (Intel Xeon), summing to 91 s.", "r²SCAN+rVV10 relaxation, 3 runs (spin-polarised): from 21 s (16 atoms, 80 k-points, 2 steps) to 47 s (32 atoms, 40 k-points, 2 steps) on 16 vCPUs (Intel Xeon), summing to 1.7 min.", "r²SCAN+rVV10 single point with band energies, 3 runs (32 atoms, 40 k-points, spin-polarised): from 2.1 min (bands at 49 k-points) to 3.8 min (bands at 74 k-points) on 16 vCPUs (Intel Xeon), summing to 9.6 min.", "Together these used 3.6 vCPU-hours."]}}